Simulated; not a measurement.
{"formula": "MgRuF6", "space_group": "R-3", "property": "altermagnetism and spin splitting", "method": {"name": "r²SCAN", "program": "dft", "known_error": "Its classing of a given order agreed with a second analysis for all 137 antiferromagnets in our tests, so it is as sure as the calculated order and structure."}, "notes": ["These values belong to the calculated collinear order, which may well not be the real one, and another order would have others.", "The remaining notes are on the crystal's structure and ground state.", "r²SCAN can choose the wrong magnetic order, or give one to a crystal that really has none."], "caution": "The crystal's structure or ground state is in some doubt; see the notes after the results.", "structure": {"cell": {"a": 5.036, "c": 13.68}, "sites": [["Mg", "3a", 0, 0, 0], ["Ru", "3b", 0, 0, 0.5], ["F", "18f", 0.0075, 0.378, 0.2493]], "relaxed_in": "r²SCAN", "starting_structure": "a calculated one, made by putting other elements into a structure from the Materials Project or the Crystallography Open Database and relaxing it with the learned potential PET-OMat"}, "values": {"is_altermagnet": false, "largest_spin_moment_within_a_sphere_μB": 1.19}, "ground_state": {"method": "r²SCAN", "program": "dft", "energy_above_hull_meV_per_atom": 0, "magnetic_order": "antiferromagnetic", "kind_of_order_is_decided_in_this_method": false}, "notes_on_the_results": {"notes": ["In the calculated order, spins are opposed in 2/3 of the Ru–Ru pairs at 5.04 Å and in 1/3 at 5.41 Å. The real crystal's pattern can be another.", "It isn't an altermagnet, since a translation takes one spin's atoms to the other's, which makes the two spins' bands the same at every k-point. None of the orders that were searched is one.", "The remaining notes are on the crystal's structure and ground state.", "The magnetic order is undecided, since the lowest states are too close to rank with confidence.", "A distortion to a lower symmetry strains the crystal by up to 1.0% and shifts atoms by up to 0.03 Å, which is averaged out in the structure that is given.", "Without a U, the gap in r²SCAN of a compound with moments on an open d shell can be several times too narrow.", "The ground state leaves out spin–orbit coupling, which is strong on Ru, and can change or remove the moments, and with them the order and any gap."]}}